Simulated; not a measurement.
{"step": "NiCl2* + H* → NiCl* + HCl*", "face": "Ni(111)", "about": "Part of a network of reactions for the thermal atomic layer deposition of Ni on itself. The slab was cut from the crystal at rev-vdW-DF2's lattice (a = 3.497 Å), and is 6.1 Å thick, with its lowest 50% of atoms held. It's a magnet in rev-vdW-DF2, with up to 0.7 μB on an atom, and the learned potentials that proposed its structures take no spin. In rev-vdW-DF2's tests of this slab with Cl, CO and an adatom, a finer k-mesh than the energies' moved an energy of adsorption by up to 0.01 eV (0.8%), a wider cell (where the site was the same) by 0.007 eV (0.4%), and more held layers by 0.01 eV (0.6%), where the percentages are of those energies' mean size. r²SCAN+rVV10 makes the clean slab a stronger magnet than rev-vdW-DF2 does (0.81 μB an atom against 0.65), and can stand apart on it: counted from CH₄ and H₂, it puts a C atom 0.48 eV higher, against at most 0.13 on the pure metals without spin.", "method": "Plane-wave PAW DFT in our DFT code. rev-vdW-DF2 made the structures and vibrations, from starts that learned potentials proposed, and r²SCAN+rVV10, optB88-vdW and RPBE are single points on those structures. optB88-vdW is close kin to rev-vdW-DF2, so their agreement shows little, and RPBE has no dispersion, so it binds large fragments too weakly. A star marks what is adsorbed. Each fragment is alone in its cell on a clean face, where a film that grows is crowded and rough. Energies are electronic, with no zero-point energy unless they say so. The slab is Ni64, with its lowest 32 atoms held, in a cell of 0.85 nm² by 22.5 Å, with a dipole correction. Its k-mesh is 2×2 shifted for structures and 3×3 shifted for energies, which are extrapolated from a Gaussian smearing of 0.2 eV. Each energy had a search for lower electronic states. rev-vdW-DF2's also tested for a magnet, and the other methods have spin only where it found one. Wavenumbers are with the slab held still, so by the reduced mass the stretch of a bond to one of its atoms is too low, by up to about half where that atom is much the lighter. Reactants and products are each at their lowest found, and apart, from runs that aren't among those timed here. For a metal complex that any cycle doses, a whole silane, H2, O2, O3 and N2O, that is only among the forms in which it lands from the gas. Atoms count as bonded within 1.22 times the sum of their covalent radii plus 0.1 Å, and hollows of different stacking aren't told apart.", "search": "The learned potential PET-MAD began 36 scans and 80 guesses with the bonds half made, and refined the lowest. Another learned potential climbed from 32 copies of the lowest tops. DFT tried 1 of the lowest paths, and a lower one may exist. Moves between sites and conformers are taken to be faster than the step. One calculator jumped between all these structures, which is the likely cause of any warning on its trajectory's energy.", "known_errors": ["Against 15 barriers of small molecules on Ru, Rh, Ir and NiAl, derived from measurements (three are those of functionals that match molecular beams, one of them RPBE), the mean absolute error was 0.41 eV (46% of the mean size) in rev-vdW-DF2, 0.50 (55%) in r²SCAN+rVV10, 0.35 (39%) in optB88-vdW and 0.16 (18%) in RPBE. On average rev-vdW-DF2 put the 7 from the gas 0.56 eV (77%) too low, the 5 splittings on the surface 0.29 eV (31%) too low and the 3 recombinations 0.28 eV (22%) too high. In rev-vdW-DF2, 29 differences between them of over 0.2 eV (0.87 on average) were 58% off, and 86% had the right sign. So rev-vdW-DF2 missed our pass mark (0.2 eV and 25%, with differences under 50% off and 85% right in sign). RPBE met it. Trends between faces are barely tested. No measured case had a halogen, a precursor or a large ligand, or was on Mo or a silicide.", "In all 26 whole reactions that were checked against tabulated enthalpies (of metal halides, carbonyls and RuO₄), all four methods put the way from the gaseous precursor to the film too far uphill, by a mean 1.6 to 1.9 eV a molecule (47% to 57% of the mean size). Their spread doesn't show this error, and how it's shared among the steps is unknown.", "A random 162 steps were searched again on PET-MAD alone, about three times as hard and from another seed. In rev-vdW-DF2 its top was over 0.1 eV lower (about 14% of a typical barrier) in 24, and that much higher in 11. Only 10 of the lower ones were converged saddles that lead to the products, and those were at most 0.5 eV lower.", "As a test of the program alone, VASP made r²SCAN+rVV10 single points on the same structures for 1099 steps of smaller fragments without spin. Its barriers differed from our DFT code's by a mean 0.004 eV (0.6% of their mean size), and by at most 0.03."], "outcome": "The top is a saddle that was converged on DFT's forces, with a negative curvature along its mode. DFT relaxations from its two sides gave the structures before and after it. Those could stop at 0.05 eV/Å, so either may be a shelf and no true minimum. It's the highest point of a path of several stages, not all of which DFT followed.", "top_above_the_reactants_eV": {"rev-vdW-DF2": 1.87, "r²SCAN+rVV10": 2.1, "optB88-vdW": 1.78, "RPBE": 1.43, "range": "0.67 eV, 37% of their mean size (0.32 eV without RPBE)"}, "reaction_energy_eV": {"rev-vdW-DF2": 1.83, "r²SCAN+rVV10": 2.04, "optB88-vdW": 1.77, "RPBE": 1.53, "range": "0.51 eV, 28% of their mean size (0.27 eV without RPBE)", "signs": "agree"}, "rates": {"about": "By transition-state theory, at kT/h over the highest in free energy of the top and the two sides, with no tunnelling, diffusion or count of equivalent paths. Where two fragments meet, a constant is per site, and is to be multiplied by both coverages. The adsorbate's atoms vibrate harmonically on a rigid slab, with imaginary modes and those under 50 cm⁻¹ raised to that, which understates the entropy of what is loosely bound.", "°C": [200, 300, 400], "forward": {"rev-vdW-DF2_zero_point_change_to_the_top_eV": -0.02, "rev-vdW-DF2_prefactor_over_the_top_at_300_°C_per_s": "2.9e+14", "log10_rate_constant_per_s": {"rev-vdW-DF2": [-5.4, -1.8, 0.7], "r²SCAN+rVV10": [-7.9, -3.9, -1.1], "optB88-vdW": [-4.4, -1.0, 1.4], "RPBE": [-1.3, 1.8, 3.9], "range": [6.6, 5.7, 5.0], "range_without_RPBE": [3.5, 2.9, 2.5]}}, "backward": {"rev-vdW-DF2_zero_point_change_to_the_top_eV": 0.0, "rev-vdW-DF2_prefactor_over_the_top_at_300_°C_per_s": "2.8e+12", "log10_rate_constant_per_s": {"rev-vdW-DF2": [12.1, 12.2, 12.2], "r²SCAN+rVV10": [11.7, 11.9, 12.0], "optB88-vdW": [12.3, 12.4, 12.4], "RPBE": [13.0, 13.1, 13.1], "range": [1.3, 1.2, 1.1], "range_without_RPBE": [0.6, 0.5, 0.4]}}}, "in_rev-vdW-DF2": {"apart": {"NiCl2*": "Ni to 3 Ni; Cl to 2 Ni; Cl to 1 Ni", "H*": "H to 3 Ni", "NiCl*": "Ni to 3 Ni; Cl to 1 Ni", "HCl*": "Cl to 1 Ni"}, "along_the_path": {"before": {"eV_against_the_top_on_the_structures_mesh": -0.32, "parting_Ni1–Cl2_Å": 2.29, "forming_Cl2–H4_Å": 1.31, "bonded": "Ni to 3 Ni; Cl to 1 Ni"}, "top": {"eV_against_the_top_on_the_structures_mesh": 0.0, "parting_Ni1–Cl2_Å": 3.53, "forming_Cl2–H4_Å": 1.3, "bonded": "Ni to 3 Ni; Cl to 1 Ni"}, "after": {"eV_against_the_top_on_the_structures_mesh": -0.13, "parting_Ni1–Cl2_Å": 4.75, "forming_Cl2–H4_Å": 1.32, "bonded": "Ni to 3 Ni; Cl to 1 Ni (×2)"}}, "at_the_top": {"bonds_to_the_slab_Å": {"Ni1–Ni(s)": [2.27, 2.27, 2.47], "Cl3–Ni(s)": [2.31]}, "own_bonds_Å": {"Ni1–Cl3": 2.17, "Cl2–H4": 1.3}, "bader_charge_e": -0.23, "bader_charges_e": {"Ni1": 0.28, "Cl2": -0.29, "Cl3": -0.49, "H4": 0.27}, "work_function_eV": {"clean": 5.33, "with_it": 4.84}, "d_band_centre_of_the_bonded_atoms_when_clean_eV": -1.46, "moment_of_the_cell_μB": {"clean": 41.45, "with_it": 42.13}, "largest_move_of_a_slab_atom_Å": 0.18, "wavenumbers_cm-1": "53i 14 49 52 62 74 119 144 159 207 284 2775", "structure_Å": "Ni1 0.00 0.00 1.78; Cl2 -2.07 2.54 3.12; Cl3 1.78 -1.05 2.45; H4 -2.25 3.35 4.11; Ni(s) 0.96 0.94 -0.05; Ni(s) -1.52 0.87 0.05; Ni(s) -0.34 -1.30 -0.05; Ni(s) 2.17 -1.25 0.18"}}, "notes": ["In RPBE the top lies below the reactants or the products, so the barrier is only the rise to the higher of those."], "run_times": ["a search for a fragment's poses with the learned potential PET-MAD (67 atoms): 439 s on 16 vCPUs (AMD EPYC).", "a search for a step's saddles with the learned potential PET-MAD (68 atoms): 2,516 s on 16 vCPUs (Intel Xeon).", "rev-vdW-DF2 search for a saddle and its ends in our DFT code, with the learned potential PET-MAD choosing the steps (68 atoms): 5,527 s on 16 vCPUs (AMD EPYC).", "rev-vdW-DF2 relaxation of a slab in our DFT code (64 atoms): 78 s on 16 vCPUs (AMD EPYC).", "rev-vdW-DF2 single point on a slab in our DFT code, with a search for lower electronic states, 3 runs (64 to 68 atoms): 145 to 232 s each on 16 vCPUs (AMD EPYC, Intel Xeon).", "r²SCAN+rVV10 single point on a slab in our DFT code, with a search for lower electronic states, 2 runs (64 to 68 atoms): 465 to 550 s each on 16 vCPUs (AMD EPYC, Intel Xeon).", "optB88-vdW single point on a slab in our DFT code, with a search for lower electronic states, 2 runs (64 to 68 atoms): 158 to 216 s each on 16 vCPUs (AMD EPYC, Intel Xeon).", "RPBE single point on a slab in our DFT code, with a search for lower electronic states, 2 runs (64 to 68 atoms): 286 to 316 s each on 16 vCPUs (Intel Xeon).", "searches for saddles and their ends with a learned potential, and not DFT (68 atoms): 14 s on one shared H100.", "rev-vdW-DF2 force constants of an adsorbate by finite differences in our DFT code (68 atoms): 647 s on 16 vCPUs (AMD EPYC)."]}